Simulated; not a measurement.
{"property": "adsorption energy", "adsorbate": "W(NtBu)2(NMe2)2", "adsorbate_name": "bis(tert-butylimido)bis(dimethylamido)tungsten", "adsorbate_formula": "C12H30N4W", "surface": "bare Ta(110)", "series": ["Adsorption of compounds of W on bare Ta(110), changing the ligands", "Adsorption of W(NtBu)2(NMe2)2 on the close-packed faces of bare metals, changing the metal"], "definition": "The energy of the slab with one adsorbate, less those of the relaxed clean slab and the free adsorbate, so that a negative one means binding. It has no zero-point, thermal or spin–orbit term.", "method": "Plane-wave PAW DFT, with a dipole correction and Gaussian smearing of 0.2 eV, extrapolated to none. r²SCAN+rVV10 relaxed the slabs at a cutoff of 570 eV with a shifted 3×3 mesh. rev-vdW-DF2 and vdW-DF2 each relaxed the lowest structure and its references again, with no search of its own (so a looser form may be lower in it) and with the slab scaled to its own lattice, at 510 eV (570 for vdW-DF2). The free adsorbate is in a box, at Γ with 0.01 eV of smearing, relaxed from a conformer that the learned potential OrbMol chose. The DFT code's cutoffs are the middle of a smooth edge, and its single points have its search for lower electronic states. The slab's runs have no spin, and that with the adsorbate was tested for a magnetic state.", "slab": "The slab was cut from the bulk crystal, with 4 atomic layers. The lowest 2 are held at the bulk's places. Its cell has 64 Ta, and one adsorbate on one side, which is 0.81 per nm².", "search": "The learned potential PET-MAD with D3 and another learned potential proposed poses from 240 starts and 48 further moves. DFT took a few steps in 12 trials, and went on to relax 4. The search was for the whole molecule, and didn't look for its reactions, whose products may lie much lower. Starts were put in contact, so a barrier may lie between the gas and a structure here.", "known_errors": "Against 16 measured energies of NH₃ and small organic molecules on Cu, Ag, Au and Pt, r²SCAN+rVV10 failed our check. It missed them by 0.22 eV on average (31% of their mean), always binding too strongly, and changes between like cases by 0.22 eV (42%). The other methods' errors in the energies were 11% in rev-vdW-DF2, 34% in vdW-DF2 and 55% in RPBE (4 cases). None of those adsorbates had W. Against the RPA on its own structures, on Cu, Ru, Mo and TiN, r²SCAN+rVV10 bound molecules more strongly by 0.42 eV on average (44%, in 38 cases), and atoms and radicals by 0.45 eV (12%, in 17). rev-vdW-DF2 did so by 21% and 13%. In 70 random cases, two searches that were at least as thorough as this one differed by over 0.05 eV in five (by up to 1.2 eV, or about 50%), and in a sixth only one of them found a minimum with the molecule whole. So a lower structure is missed in a few per cent or more. In 25 cases, 1.3 to 2 times the area moved the energy by 0.02 eV on average (1%), and 0.19 at most. On ten metallic faces two more held layers moved CO's and O's energies by 0.06 eV on average (2%), and by 0.13 at most.", "adsorption_energy_eV": {"r²SCAN+rVV10": -5.2, "rev-vdW-DF2": -4.33, "vdW-DF2": -2.5}, "agreement": "The 3 functionals agree on the sign. They span 2.70 eV, or 52% of r²SCAN+rVV10's value.", "lower_product_from_another_start": {"about": "So in r²SCAN+rVV10 the whole adsorbate is at best metastable. The barrier to this wasn't calculated and may be high, and other products may lie lower.", "binding": "It is split into C10H24N3W (bonded to the surface's Ta), C2H4N (bonded to the surface's Ta) and 2 × H (bonded to the surface's Ta). Within the adsorbate 1 W–N and 2 C–H bonds opened.", "energy_from_the_same_zero_eV": {"r²SCAN+rVV10": -7.61, "rev-vdW-DF2": -6.46, "vdW-DF2": -4.88}}, "log10_of_the_desorption_rate_per_s": {"about": "Only an estimate, which takes the binding energy for the barrier. Its prefactor of 1e16 per second is assumed, and could be off by two or three powers of ten. Each 0.1 eV of error in the energy is about another, and r²SCAN+rVV10 mostly binds too strongly, so the true rate is probably higher, and may lie outside the range. A reaction may come first.", "150 °C": {"r²SCAN+rVV10": -46, "range_over_the_functionals": [-46, -14]}, "300 °C": {"r²SCAN+rVV10": -30, "range_over_the_functionals": [-30, -6]}}, "in_r²SCAN+rVV10": {"geometry": {"about": "A bond here is a distance within 0.4 Å of the sum of two covalent radii, or 0.3 Å with H.", "binding": "Its W is bonded to 2 Ta of the surface; 4 of its N are each bonded to 1 Ta of the surface.", "bonds_to_the_surface": {"adsorbate W (which had bonds to 4 N) to surface Ta": {"ang": [2.69, 2.69], "bond_index_ICOBI": [0.68, 0.68]}, "adsorbate N (which had bonds to 1 C and 1 W) to surface Ta": {"ang": [2.0, 2.0], "bond_index_ICOBI": [0.97, 0.97]}, "adsorbate N (which had bonds to 2 C and 1 W) to surface Ta": {"ang": [2.23, 2.23], "bond_index_ICOBI": [0.46, 0.46]}}, "height_of_its_lowest_W_over_the_outermost_Ta_ang": 2.11, "its_most_changed_bonds_free_and_adsorbed_ang": {"W–N": [[1.766, 2.052], [1.766, 2.052], [1.965, 2.197], [1.965, 2.197]], "C–N": [[1.436, 1.487], [1.437, 1.488], [1.45, 1.457], [1.45, 1.456]], "C–H": [[1.088, 1.101], [1.088, 1.101], [1.088, 1.101], [1.088, 1.1]]}, "largest_move_in_the_slab_but_for_H_ang": {"Ta": 0.42}, "shortest_distance_to_its_periodic_images_ang": 3.54}, "parts_of_the_energy_eV": {"straining_the_slab": 1.28, "straining_the_adsorbate": 7.27, "between_its_periodic_images_without_the_slab": -0.07, "joining_the_two_in_those_shapes": -13.68}, "rVV10's_term_within_the_whole_eV": -1.7, "bader_charges_e": {"net_on_the_adsorbate's_atoms": -2.29, "at_its_closest_bonds_before_and_after": {"adsorbate W (which had bonds to 4 N)": [2.5, 1.14], "adsorbate N (which had bonds to 1 C and 1 W)": [-1.24, -1.31], "adsorbate N (which had bonds to 2 C and 1 W)": [-1.22, -1.24], "surface Ta": [-0.13, 0.42]}}, "dipole_of_the_free_adsorbate_debye": 0.48, "work_function_clean_and_covered_eV": [4.98, 3.15], "d_band_centre_of_the_clean_site_from_the_fermi_level_eV": {"Ta": 1.24}, "structure": {"about": "In Å, from the slab's nearest atom, with z along the outward normal.", "cell_ang": [[11.41, 0.0, 0.0], [-3.803, 10.757, 0.0], [0.0, 0.0, 31.0]], "adsorbate": ["W 1.91 -1.34 1.73", "C 4.33 -4.51 3.31", "C 4.23 -2.97 3.24", "C 5.68 -2.47 3.37", "C 3.41 -2.46 4.43", "N 3.58 -2.51 1.98", "H 4.88 -4.88 2.43", "H 3.37 -5.00 3.36", "H 4.90 -4.79 4.20", "H 5.74 -1.40 3.52", "H 6.15 -2.96 4.22", "H 6.25 -2.73 2.47", "H 2.39 -2.86 4.39", "H 3.37 -1.37 4.42", "H 3.86 -2.77 5.38", "C -0.51 1.83 3.31", "C -0.41 0.29 3.24", "C 0.41 -0.21 4.43", "C -1.85 -0.21 3.37", "N 0.24 -0.17 1.98", "H 0.45 2.33 3.35", "H -1.06 2.20 2.43", "H -1.07 2.11 4.20", "H 0.46 -1.31 4.42", "H 1.43 0.18 4.39", "H -0.03 0.10 5.38", "H -2.43 0.04 2.47", "H -2.33 0.27 4.22", "H -1.92 -1.29 3.53", "C 2.64 1.75 2.19", "N 3.16 0.46 1.77", "C 4.55 0.43 2.23", "H 1.61 1.89 1.83", "H 2.61 1.86 3.29", "H 3.28 2.58 1.83", "H 5.05 -0.48 1.87", "H 4.62 0.42 3.33", "H 5.10 1.32 1.89", "C 1.18 -4.43 2.19", "N 0.66 -3.14 1.77", "C -0.72 -3.11 2.23", "H 1.21 -4.54 3.29", "H 2.21 -4.57 1.83", "H 0.54 -5.26 1.83", "H -0.80 -3.11 3.33", "H -1.28 -4.01 1.89", "H -1.23 -2.20 1.87"], "nearest_atoms_of_the_slab": ["Ta 0.00 0.00 0.00", "Ta 3.82 -2.68 0.00", "Ta 0.96 -2.69 -0.39", "Ta 2.87 0.01 -0.39", "Ta 1.88 2.78 -0.41", "Ta 1.94 -5.46 -0.41", "Ta 5.80 0.00 -0.43", "Ta -1.98 -2.68 -0.43", "Ta 4.82 2.77 -0.48", "Ta -1.00 -5.46 -0.48", "Ta 4.78 -5.39 -0.43", "Ta -0.95 2.71 -0.43", "Ta 6.69 -2.69 -0.43", "Ta -2.87 0.01 -0.43", "Ta 3.81 5.39 -0.43", "Ta 0.02 -8.07 -0.43"]}}, "as_the_other_functionals_relaxed_it": {"rev-vdW-DF2": {"lattice_longer_by_percent": 0.2, "bond_from_its_W_to_Ta_ang": 2.71}, "vdW-DF2": {"lattice_longer_by_percent": 2.7, "bond_from_its_W_to_Ta_ang": 2.78}}, "orbital_levels_from_the_vacuum_eV": {"about": "An empty level within 1.2 eV of the vacuum is left out.", "r²SCAN+rVV10": {"free_adsorbate": {"highest_filled": -4.67}}}, "runs_below": "They are those on the slab with its adsorbate, and any that ran out of memory. The references' had like inputs, and are left out with their warnings. The first steps were stopped after six on purpose, which the DFT code can call a failure.", "run_times": ["relaxations with a learned potential, and not DFT (111 atoms): 44 s on one shared H100.", "search for poses with the learned potential PET-MAD-S 1.6.0 and D3 (111 atoms): 1,636 s on 16 vCPUs (AMD EPYC).", "run in the DFT code that needed more memory, 18 runs: 156 to 841 s each on 8 vCPUs (AMD EPYC, Intel Xeon).", "r²SCAN+rVV10 first steps from several poses in the DFT code, 4 runs (111 atoms): 1,342 to 2,606 s each on 16 vCPUs (AMD EPYC, Intel Xeon).", "r²SCAN+rVV10 relaxation, 4 runs (111 atoms): 2,008 to 5,182 s each on 16 vCPUs (AMD EPYC, Intel Xeon).", "r²SCAN+rVV10 single point (111 atoms): 2,058 s on 32 vCPUs (AMD EPYC).", "r²SCAN+rVV10 single point (111 atoms): 701 s on 16 vCPUs (Intel Xeon).", "rev-vdW-DF2 relaxation, 2 runs (111 atoms): 600 to 2,285 s each on 16 vCPUs (AMD EPYC).", "rev-vdW-DF2 single point, 2 runs (111 atoms): 120 to 159 s each on 16 vCPUs (AMD EPYC, Intel Xeon).", "vdW-DF2 relaxation, 2 runs (111 atoms): 1,095 to 1,606 s each on 16 vCPUs (AMD EPYC).", "vdW-DF2 single point, 2 runs (111 atoms): 269 to 334 s each on 16 vCPUs (AMD EPYC, Intel Xeon)."]}